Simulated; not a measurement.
{"formula": "VRhAs", "space_group": "Pnma", "property": "band gap and magnetic moments under pressure", "method": {"name": "r²SCAN, from cells of slightly less and more volume with the shape and atoms relaxed, at 0 K", "program": "dft", "known_error": "In our tests of r²SCAN on nine mostly stiff crystals without moments, the gap's dE/d ln V was on average 1.0 eV from the measured one and its dE/dP 7 meV per GPa, though a soft crystal's error per GPa can be many times that, and those tests say nothing of a magnet's slopes."}, "notes": ["The remaining notes are on the crystal's structure and ground state.", "r²SCAN can choose the wrong magnetic order, or give one to a crystal that really has none."], "caution": "Some of these results are doubtful; see the notes after them.", "structure": {"cell": {"a": 6.254, "b": 3.879, "c": 7.267}, "sites": [["V", "4c", 0.0299, 0.25, 0.1787], ["Rh", "4c", 0.1461, 0.25, 0.5633], ["As", "4c", 0.2538, 0.25, 0.8781]], "relaxed_in": "r²SCAN", "starting_structure": "a calculated one from the Materials Project"}, "values": {"gap_slope_with_pressure_meV_per_GPa": -5.2, "gap_slope_with_log_volume_eV": 0.88, "least_direct_gap_slope_with_log_volume_eV": 0.29, "log_moment_slope_with_log_volume": 1.32, "hydrostatic_bulk_modulus_GPa": 168}, "ground_state": {"method": "r²SCAN", "program": "dft", "energy_above_hull_meV_per_atom": 0, "band_gap_eV": 0.12, "magnetic_order": "antiferromagnetic"}, "notes_on_the_results": {"notes": ["With 1% less and more volume (steps of 0.01 in ln V), and the shape and atoms relaxed, in the same magnetic order, the pressure changes by +1.72 and −1.64 GPa, which is a bulk modulus of 168 GPa. Each 1% of volume changes a by 0.45%, b by 0.30% and c by 0.25%.", "The r²SCAN gap changes by −11 meV when squeezed and by +7 meV when stretched, so dE/d ln V is 0.88 eV and dE/dP is −5.2 meV per GPa.", "The least direct gap changes by −3 meV when squeezed and by +3 meV when stretched, so its dE/d ln V is 0.29 eV and its dE/dP is −1.7 meV per GPa.", "The integral of the spin density's size, which is 0.84 μB per atom, changes by −1.33% when squeezed and by +1.31% when stretched, so d ln m/d ln V is 1.32.", "A slope of under 1 eV in the volume is within the method's error, so even its sign is unsure.", "The remaining notes are on the crystal's structure and ground state.", "Calculated moments can open a gap as narrow as this crystal's in one that is really a metal, as r²SCAN's do in TaSe₂, though a real gap may also be wider."]}, "run_times": {"this_property": ["r²SCAN relaxation in a fixed cell, 6 runs (12 atoms, 224 k-points, spin-polarised): from 22 s (1 step) to 57 s (5 steps) on 16 vCPUs (AMD EPYC), summing to 4.0 min.", "r²SCAN single point with band energies, 3 runs (12 atoms, 224 k-points, bands at 139 k-points, spin-polarised): 29 to 41 s each on 16 vCPUs (AMD EPYC), summing to 1.8 min.", "Together these used 93 vCPU-minutes."]}}